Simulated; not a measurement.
{"film": "HfN", "face": "HfN(100)", "precursor": "HfCp2Cl2", "co_reactants": ["(CH3)2NNH2"], "abbreviations": {"CpH": "cyclopentadiene, C5H6", "Cp": "cyclopentadienyl, C5H5"}, "about": "A calculated cycle of thermal atomic layer deposition (ALD), in growth on one face of the film itself, so it says nothing of nucleation on another material. Its values are calculated, and use a measurement only where they say so. The precursor and the process may never have been tried, and volatility wasn't calculated. * marks an adsorbed species, (g) a gas and (s) a solid. Formulas show which atoms are joined, and no multiple bonds.", "caveat": "In rev-vdW-DF2's tests of this slab with Cl, CO and an adatom, a finer k-mesh than the energies' moved an energy of adsorption by up to 0.02 eV (1.1%), a wider cell (where the site was the same) by 0.01 eV (0.6%), and more held layers by 0.07 eV (3.0%), where the percentages are of those energies' mean size. Its low work function can bring the program's warning of density in the vacuum, but 7.5 Å more vacuum moved the energies of NH₃, NH₂ and Br by at most 0.001 eV (0.1% of their binding). Vibrations are taken on a rigid slab, so by the reduced mass the stretch of a bond to one of its N, other than H's, can be a quarter or more too low.", "series": ["Thermal ALD on HfN(100) with (CH3)2NNH2, in which the metal's precursor changes", "Thermal ALD on HfN(100) from HfCp2Cl2, in which the co-reactant changes", "Thermal ALD from HfCp2Cl2 and (CH3)2NNH2, in which the film or its face changes"], "conditions": "HfCp2Cl2 at 10 Pa for 2 s, then (CH3)2NNH2 at 100 Pa for 10 s, each followed by 5 s in vacuum.", "method": {"slab": "The slab was cut from the crystal at rev-vdW-DF2's lattice (a = 4.529 Å), and is 6.9 Å thick, with its lowest 50% of atoms held and Hf and N outermost. In rev-vdW-DF2 it had the lowest surface energy of 6 endings with the film's own formula, of 6 low-index faces that aren't polar, each in its smallest cell.", "dft": "Plane-wave PAW DFT in our DFT code. Each adsorbed fragment and each step was calculated alone on a slab about 11 to 14 Å wide. Learned potentials proposed poses and paths, and rev-vdW-DF2 gave the structures and the adsorbates' harmonic vibrations. r²SCAN+rVV10, optB88-vdW and RPBE are single points on those. optB88-vdW is close kin to rev-vdW-DF2, so their agreement shows little. RPBE has no dispersion, and can leave a molecule unbound on those structures, which acts as a false barrier to its landing, so its kinetics means little for bulky precursors.", "network": "The steps were listed by rule: the loss of each ligand, the scissions of small fragments, chosen transfers of H and of ligands, and the ways to volatile products. A step outside that list may be faster. A metal complex or silane that any of our cycles doses is taken only in the pose in which it lands, even where a step makes it on the face. Some have a form that is lower by 0.2 to about 2 eV, so such a step can be far too slow. A larger ligand breaks down only by the one or two routes that a rough search with the learned potential PET-MAD found easiest, and takes H in one order. That choice matters: for one Ru precursor, adding other cycles' carbon fragments cut the growth 7 to 600 times, and the precursor's own deposition thousands of times. On a nitride the metal can also take one NH3, or a fragment of it, which may have fewer H as ligands leave. It keeps that while its other ligands leave in one assumed order. The metal and its N then join a nitride as at a kink, bare or with one adsorbed O, or in the further run with one halogen, and nitrides can grow in every run. No N bridges two adsorbed metal atoms, and the slab's own N can be bonded to, but leaves only by way of the solid. An amine or a hydrazine gives the metal N only by breaking on the face. For crowding, species with only N, H and the metal count as a co-reactant's, whichever reactant brought their N.", "rates": "Harmonic transition-state theory, on the adsorbates' own modes less a saddle's lowest, with those under 50 cm⁻¹ raised to that, and ideal gases with their full entropy. There's no tunnelling, and equivalent paths count once. Diffusion and a molecule's landing in its adsorbed state are assumed to have no barrier. An atom joins or leaves a solid, with no barrier, as a bare adatom. On a flat face a lone one usually lies well above the solid, so the last ligand may leave more easily at a real step or island. A metal atom can also do so with one of the face's O, as at a kink, and in a further run with one halogen. Either can give etching, which may or may not be real. Where DFT's layers of a compound film's own elements, or of Al or Zn, gather into islands, atoms also pass straight between those and the solids, which can speed etching as well as growth, though a step's values are a lone adatom's. Other atoms first have to leave theirs.", "simulation": "Our own mean-field rate equations, with 15 sites a nm² and nothing fitted to measurements, ran from the clean face for up to 100 cycles. Residues can go on building up for thousands, so even a growth that isn't marked as still changing may later fall, or stop. By-products never return, one with a metal, Si or B but no C or H leaves no faster than its vapour pressure in that functional allows (where it isn't also a reactant, and the calculated solids and 100 Pa of O2 can make it up; RPBE's is often many powers of ten above the others', and can give false etching), and the face keeps its structure. In a cycle, residues stay on top and block the face, and a solid that their chemical potentials favour is only noted. The precursor was also run by itself, on the steps that all its cycles on this face share, and once more with its metal's carbides, nitrides, oxides and phosphides free to grow and one atomic layer of the film within reach. Any carbon of its own can also become graphite, with no barrier, in a third such run, and in no other. In those three its own O, and its N except on a nitride, are crowded as its other fragments are. No other solid has a surface of its own, so the model can miss the growth of an oxide that ends a real window. The cycles ended sooner only where they repeated exactly, or were very slow to integrate. Any others are marked as still changing if their deposit varied by over 5% plus 0.005 atoms a nm² in the last 30, unless they swing. A swing's mean can depend on the time steps. The metal and each calculated compound of the film's two elements can grow, with no barrier to nucleation or to mixing, though a bare metal atom reaches a compound only through its pure solid, and one atomic layer of the earlier film can react in each cycle, or in the whole of a reactant's run by itself. Many windows rest on that depth. Bare foreign adatoms that are under 1e-20 a site name no solid, unless the face also holds islands of them, or bare carbon chains.", "crowding": "A fragment's binding weakens as in DFT's layers of it, or of one with the same two or more atoms other than H, and steeply beyond the densest, which a small cell can make too sharp for a large ligand. Any other, and NH3, is raised by the layer's spreading pressure times its van der Waals footprint, and if it's volatile by at most its binding. Any attraction in DFT's layers is left out, unless single atoms gather into islands. A gas with a calculated vapour pressure counts as volatile above 1e-4 Pa, a sharp switch that can itself start or stop the growth. Only this cycle's own layers lend their curves, so another cycle on this face may crowd the same fragment differently. A molecule that may lie on top of the layer takes almost no room, so one that evaporates slowly can pile up past a layer. A metal complex's saddle is raised as its reactants are, and any other by the mean of its two sides. There are no hydrogen bonds between unlike species, so NH3 and H2O are hindered too much. In 5678 of our rev-vdW-DF2 calculations of a fragment or a saddle in a layer of another, made after this rule was chosen, the mean rise was 0.52 eV, and 0.80 eV by this rule, whose mean error was 0.50 eV (77% of the rises' mean size). 40% of those layers were of O, CO, Cl or F, and 75% on pure metals. A full layer can jam, since a step's products need their whole size in it, which can give a false lack of growth. Growth can be very sensitive to those sizes: making one residue 7% smaller cut one cycle's a hundredfold, and giving fragments that differ only in H their own sizes, in place of one, moved some onsets by over 200 K, in several functionals alike. The model also assumes that H crowds only H, that bare metal atoms crowd only each other, that a co-reactant's own O, N, halogen, Si, B, Al or Zn species crowd only each other (but for O beside a halide or oxide precursor), and that all the rest crowd each other. In DFT's layers those groups do crowd each other. The assumption stands in for a real layer's defects and for reactions on top of it, so the groups' amounts can add up to more than a real face holds. One further run has a single group. Where a layer was calculated in two cells, and its lone fragment binds more strongly in the wider one than in the narrower, that gain is left out, as is any smaller repulsion."}, "checks_against_measurements": ["This model missed our pass mark against published processes (70% of each outcome right, and temperatures within 50 K, better than guessing their median and 75% in order). So did an earlier version, whose cases guided its changes. It ran at its own doses, on flat faces, and is fitted to no case, but wasn't built blind to any. Growth counted, self-limited or not, at any temperature that the paper tried, unless one foreign solid stayed favoured. The figures are rev-vdW-DF2's. Its new cases are too few for a pass. Of 6 processes that grew the metal, it grew it in 3, but all of those are just old cases with one more dose. In 6 that grew an oxide or a nitride, it grew no metal, but nothing else either. For 7 precursors, its temperatures of decomposition were a mean 219 K from the published ones (42% of the absolute temperature; +162 K with its sign), or 120 K (23%; +40 K) if their carbon can become graphite, against 85 K for guessing their median. Many of the published ones are only upper bounds, and one is disputed. On the old cases, which are no test of the changes, it grew the metal in 19 of the 24 that did (RPBE in 4, and rev-vdW-DF2 in 2 if every adsorbate crowds every other), and wrongly in 3 of the 11 that didn't. It was off by 78 K (16%; +58 K) in 18 lowest reported temperatures of growth, against 47 K for guessing, and by 267 K (50%; +255 K) in 8 of decomposition, or 126 K (24%; +37 K) with graphite, against 86 K. Temperatures outside 50 to 650 °C count as those ends, and without graphite 9 of the 15 precursors didn't decompose below 650 °C. Most of the processes that grew the metal burn the ligands of Ru, Rh or Ir, and none confirms the model's growth from a chloride, or of a silicide or an aluminide.", "The model also missed our pass mark on published processes for Co, Cu, Ni, Pt, W and four nitrides, with no silicide or aluminide among them. They were listed beforehand, but the model was then changed after runs on closely related cycles, and a few weren't calculated. In rev-vdW-DF2 it grew the metal in 13 of 15 that did (7 if every adsorbate crowds every other, and 4 in RPBE), though two of those were only a Cu precursor's own decomposition. The count stayed at 13 until more of nitrogen's steps were added, which made it 14, but that came after these results had been seen, so the gain is no test. It grew the metal in just 2 of 12 more that had been set aside as poorer tests. It grew a conducting nitride in 2 of 10 that did, and only from 450 °C. Of 28 that gave an oxide, another nitride or nothing, it wrongly grew the conductor in 11 (4 with that crowding), and nothing in 14. With O₂ or O₃ as the only co-reactant, all 12 processes of Co, Cu, Ni and W really gave oxides, but it gave the metal in 7. It was off by a mean 122 K (23% of the absolute temperature; +89 K with its sign) in 11 lowest reported temperatures of growth, most of all on the nitrides, against 79 K for guessing their median. In 11 temperatures of decomposition, many only bounds and none on Cu or Ni, it was off by 264 K (51%; +264 K), or 135 K (26%; +84 K) with graphite, against 66 K. Those figures count as 650 °C the 2 that didn't grow below that, and the 7 that didn't decompose (1 with graphite).", "Against the tabulated enthalpies of 26 whole reactions of 12 precursors (halides, carbonyls and RuO₄), for each molecule of precursor, the mean absolute error was 1.57 eV (47% of the mean size) in rev-vdW-DF2, 1.59 (47%) in r²SCAN+rVV10, 1.94 (57%) in optB88-vdW and 1.76 (52%) in RPBE. Every one was too far uphill in every method, so the methods' spread doesn't show this error. VASP repeated three of them in all but RPBE, and was a further 0.05 to 0.36 eV uphill (2% to 13% of the error). In rev-vdW-DF2, 93 differences between them of over 0.3 eV (5.1 on average) were 15% off, and 95% had the right sign. So rev-vdW-DF2 missed our pass mark (0.5 eV and 15%). For 3 that burn two precursors' ligands, the mean absolute error was 5.53 eV (8.9% of the mean size) in rev-vdW-DF2, 4.46 (7.1%) in r²SCAN+rVV10, 5.67 (9.1%) in optB88-vdW and 4.88 (7.8%) in RPBE. So rev-vdW-DF2 missed our pass mark (the same).", "Against 15 barriers of small molecules on Ru, Rh, Ir and NiAl, derived from measurements (three are those of functionals that match molecular beams, one of them RPBE), the mean absolute error was 0.41 eV (46% of the mean size) in rev-vdW-DF2, 0.50 (55%) in r²SCAN+rVV10, 0.35 (39%) in optB88-vdW and 0.16 (18%) in RPBE. On average rev-vdW-DF2 put the 7 from the gas 0.56 eV (77%) too low, the 5 splittings on the surface 0.29 eV (31%) too low and the 3 recombinations 0.28 eV (22%) too high. In rev-vdW-DF2, 29 differences between them of over 0.2 eV (0.87 on average) were 58% off, and 86% had the right sign. So rev-vdW-DF2 missed our pass mark (0.2 eV and 25%, with differences under 50% off and 85% right in sign). RPBE met it. Trends between faces are barely tested. No measured case had a halogen, a precursor or a large ligand, or was on Mo or a silicide.", "Against 9 binding energies of H, O and small molecules on Ru, Rh and Ir, derived from measurements, the mean absolute error was 0.33 eV (29% of the mean size) in rev-vdW-DF2, 0.49 (43%) in r²SCAN+rVV10, 0.33 (29%) in optB88-vdW and 0.29 (25%) in RPBE. In rev-vdW-DF2, all of them were too strong. RPBE's error is mostly that of NH₃ and two alkanes, which it binds too weakly or not at all. In rev-vdW-DF2, 7 differences between them of over 0.2 eV (0.61 on average) were 25% off, and 100% had the right sign. So rev-vdW-DF2 missed our pass mark (0.2 eV and 25%, with differences under 50% off and 85% right in sign). Trends between faces are barely tested. No measured case had a halogen, a precursor or a large ligand, or was on Mo or a compound."], "this_network": {"fragments": 136, "steps": {"with a saddle": 248, "with no saddle on their lowest proposed path": 1, "with an estimated top": 26, "dropped, since a fragment of theirs falls apart by itself": 3, "left out for want of a value": 3}, "layers": 15, "left_out": ["Hf(NH2)Cp2Cl2* + H* → Hf(NH2)Cp2Cl* + HCl*", "HfCp2(NH)Cl2* + H* → HfCp2(NH)Cl* + HCl*", "HfCl2* + H* → HfCl* + HCl*"]}, "how_steps_are_given": "Each functional's list is the reaction energy and the barrier (electronic, in eV), and log10 of the rate constant per second at 200, 300 and 400 °C. All are for the bare face, and count from reactants that lie apart, so crowding changes them. A rate is the constant times each reactant's coverage, and a landing's is for one site at its dose's pressure. The bonds and the prefactor are rev-vdW-DF2's, and the prefactor goes with the electronic barrier at 300 °C. The lists of fastest steps rank only scissions, chosen transfers and desorption, and not additions or most other reverse steps, which may be faster.", "cycle": {"simulation": "rev-vdW-DF2's at 450 °C", "outcome": "self-limited growth, off the film's composition, with solid C favoured", "its last cycle's balance for each Hf atom, to two figures, without traces but with side reactions, which an endless supply of gas can make huge": "1.4 HfCp2Cl2(g) + 1.8e+06 (CH3)2NNH2(g) → 0.33 Hf3N4(s) + 0.4 HfCl4(g) + 0.094 CpH(g) + 1.8 HN(CH3)2(g) + 1.8e+06 CH3NCH2(g) + 2.7 CH3CCH(g) + 4.8 C2H4(g) + 14000 CH2NH(g) + 2.7 C2H2(g) + 16000 HCN(g) + 650000 H2(g) + 210000 N2(g) + 470 CH3(g) + 330 CH4(g) + 1.2 HCl(g) + 1.4e+06 NH3(g)", "doubt": "For its gases to leave at 450 °C, the model's crowding has to weaken their binding: HfCl4's by at least 1.6 eV. On a real face they may stay, or react in another way.", "route": "One closed route along that cycle's net flows, for one unit of Hf3N4. Others run beside it, so its net reaction needn't be the balance.", "net": {"reaction": "3 HfCp2Cl2(g) + 15/2 (CH3)2NNH2(g) → Hf3N4(s) + 15/2 CH3NCH2(g) + 6 CH3CCH(g) + 6 C2H2(g) + 9/2 H2(g) + 3/2 N2(g) + 6 HCl(g) + 1/2 NH3(g)", "electronic energy, and free energy at 200, 300 and 400 °C with each gas at 1 bar, in eV": {"rev-vdW-DF2": [27.6, 7.83, 4.43, 0.99], "r²SCAN+rVV10": [29.72, 9.95, 6.54, 3.11], "optB88-vdW": [26.41, 6.64, 3.24, -0.2], "RPBE": [23.67, 3.91, 0.5, -2.94]}, "agreement": "The functionals agree on the sign at 300 °C, where they differ by up to 6.04 eV, or 164% of its mean size."}, "doses": [{"dose": "HfCp2Cl2", "sum": "3 HfCp2Cl2(g) + 3 cyclo[CCHCHCHCH]* → 3 HfH(cyclo[CCHCHCHCH])Cl* + 6 C2H2(g) + 6 CHCC* + 9/2 H2(g) + 3 Cl*", "steps": [{"step": "HfCp2Cl2(g) → HfCp2Cl2*", "times": "3", "rev-vdW-DF2": [-1.76, 0.0, 3.6, 3.6, 3.5], "r²SCAN+rVV10": [-2.26, 0.0, 3.6, 3.6, 3.5], "optB88-vdW": [-2.0, 0.0, 3.6, 3.6, 3.5], "RPBE": [-0.6, 0.0, 3.6, 3.6, 3.5]}, {"step": "HfCp2Cl2* → Hf(cyclo[CCHCHCHCH])CpCl2* + H*", "times": "3", "rev-vdW-DF2": [-1.71, 0.33, 9.7, 10.1, 10.4], "r²SCAN+rVV10": [-2.08, 0.27, 10.3, 10.6, 10.8], "optB88-vdW": [-1.86, 0.33, 9.8, 10.1, 10.4], "RPBE": [-0.55, 0.71, 5.7, 6.8, 7.6], "bonds_at_the_saddle": "C–H 1.46 Å", "log10_prefactor": 13.0}, {"step": "Hf(cyclo[CCHCHCHCH])CpCl2* → HfCpCl2* + cyclo[CCHCHCHCH]*", "times": "3", "rev-vdW-DF2": [0.57, 1.29, -1.0, 1.4, 3.2], "r²SCAN+rVV10": [0.52, 1.3, -1.1, 1.3, 3.1], "optB88-vdW": [0.55, 1.24, -0.4, 1.9, 3.5], "RPBE": [0.28, 0.92, 2.9, 4.7, 5.9], "bonds_at_the_saddle": "Hf–C 2.61 Å", "log10_prefactor": 12.8}, {"step": "HfCpCl2* → HfCpCl* + Cl*", "times": "3", "rev-vdW-DF2": [0.04, 0.48, 7.2, 8.1, 8.7], "r²SCAN+rVV10": [-0.1, 0.44, 7.6, 8.4, 9.0], "optB88-vdW": [-0.01, 0.44, 7.6, 8.4, 9.0], "RPBE": [-0.15, 0.53, 6.7, 7.7, 8.3], "bonds_at_the_saddle": "Hf–Cl 3.37 Å", "log10_prefactor": 12.3}, {"step": "HfCpCl* + cyclo[CCHCHCHCH]* → Hf(cyclo[CCHCHCHCH])CpCl*", "times": "3", "rev-vdW-DF2": [-0.8, 0.49, 7.1, 8.0, 8.6], "r²SCAN+rVV10": [-0.67, 0.5, 7.0, 7.9, 8.6], "optB88-vdW": [-0.74, 0.51, 6.9, 7.8, 8.4], "RPBE": [-0.67, 0.69, 5.0, 6.3, 7.2], "bonds_at_the_saddle": "Hf–C 4.12 Å", "log10_prefactor": 12.3}, {"step": "cyclo[CCHCHCHCH]* → cyclo[CCCHCHCH]* + H*", "times": "6", "rev-vdW-DF2": [0.72, 1.73, -4.6, -1.6, 0.5], "r²SCAN+rVV10": [0.43, 1.66, -3.9, -1.0, 1.0], "optB88-vdW": [0.59, 1.72, -4.5, -1.5, 0.6], "RPBE": [0.54, 1.7, -4.3, -1.4, 0.7], "bonds_at_the_saddle": "C–H 1.71 Å", "log10_prefactor": 13.6}, {"step": "cyclo[CCCHCHCH]* → CHCHCHCC*", "times": "6", "rev-vdW-DF2": [0.53, 1.23, 1.2, 3.4, 4.9], "r²SCAN+rVV10": [0.53, 1.28, 0.7, 2.9, 4.5], "optB88-vdW": [0.4, 1.13, 2.3, 4.3, 5.7], "RPBE": [0.43, 1.34, 0.1, 2.4, 4.1], "bonds_at_the_saddle": "C–C 2.54 Å", "log10_prefactor": 14.2}, {"step": "CHCHCHCC* → CHCC* + C2H2*", "times": "6", "rev-vdW-DF2": [0.96, 1.2, 0.6, 2.7, 4.2], "r²SCAN+rVV10": [0.67, 1.03, 2.4, 4.2, 5.5], "optB88-vdW": [0.81, 1.15, 1.2, 3.2, 4.6], "RPBE": [0.85, 1.33, -0.7, 1.6, 3.3], "bonds_at_the_saddle": "C–C 2.08 Å", "log10_prefactor": 13.3}, {"step": "C2H2* → C2H2(g)", "times": "6", "rev-vdW-DF2": [1.79, 1.79, -2.4, 0.9, 3.1], "r²SCAN+rVV10": [2.25, 2.25, -7.3, -3.2, -0.3], "optB88-vdW": [1.96, 1.96, -4.2, -0.6, 1.9], "RPBE": [1.44, 1.44, 1.3, 3.9, 5.7], "log10_prefactor": 16.6}, {"step": "Hf(cyclo[CCHCHCHCH])CpCl* + H* → HfH(cyclo[CCHCHCHCH])CpCl*", "times": "3", "rev-vdW-DF2": [-0.47, 0.31, 9.5, 10.1, 10.5], "r²SCAN+rVV10": [-0.41, 0.4, 8.5, 9.3, 9.8], "optB88-vdW": [-0.44, 0.33, 9.3, 9.9, 10.4], "RPBE": [-0.4, 0.28, 9.8, 10.3, 10.7], "bonds_at_the_saddle": "Hf–H 3.14 Å", "log10_prefactor": 12.8}, {"step": "HfH(cyclo[CCHCHCHCH])CpCl* → HfH(cyclo[CCHCHCHCH])Cl* + (Cp)*", "times": "3", "rev-vdW-DF2": [-0.05, 0.84, 3.5, 5.0, 6.1], "r²SCAN+rVV10": [-0.1, 0.88, 3.0, 4.6, 5.8], "optB88-vdW": [-0.06, 0.83, 3.5, 5.1, 6.2], "RPBE": [-0.16, 0.77, 4.2, 5.6, 6.6], "bonds_at_the_saddle": "Hf–C 2.75 Å", "log10_prefactor": 12.4}, {"step": "(Cp)* → cyclo[CCHCHCHCH]* + H*", "times": "3", "rev-vdW-DF2": [0.37, 1.6, -3.6, -0.8, 1.1], "r²SCAN+rVV10": [0.07, 1.48, -2.3, 0.2, 2.0], "optB88-vdW": [0.23, 1.56, -3.1, -0.5, 1.4], "RPBE": [0.3, 1.57, -3.2, -0.5, 1.3], "bonds_at_the_saddle": "C–H 1.68 Å", "log10_prefactor": 13.2}, {"step": "2 H* → H2*", "times": "9/2", "rev-vdW-DF2": [0.57, 1.15, 0.9, 3.0, 4.5], "r²SCAN+rVV10": [0.92, 1.37, -1.5, 1.1, 2.9], "optB88-vdW": [0.73, 1.28, -0.5, 1.8, 3.5], "RPBE": [0.76, 1.35, -1.2, 1.3, 3.0], "bonds_at_the_saddle": "H–H 1.17 Å", "log10_prefactor": 13.1}, {"step": "H2* → H2(g)", "times": "9/2", "rev-vdW-DF2": [0.15, 0.15, 12.4, 12.5, 12.6], "r²SCAN+rVV10": [0.22, 0.22, 11.7, 11.9, 12.1], "optB88-vdW": [0.16, 0.16, 12.3, 12.5, 12.5], "RPBE": [-0.05, 0.0, 13.0, 13.1, 13.1], "log10_prefactor": 13.9}]}, {"dose": "(CH3)2NNH2", "sum": "3 HfH(cyclo[CCHCHCHCH])Cl* + 15/2 (CH3)2NNH2(g) + 6 CHCC* + 3 Cl* → Hf3N4(s) + 3 cyclo[CCHCHCHCH]* + 15/2 CH3NCH2(g) + 6 CH3CCH(g) + 3/2 N2(g) + 6 HCl(g) + 1/2 NH3(g)", "steps": [{"step": "(CH3)2NNH2(g) → (CH3)2NNH2*", "times": "15/2", "rev-vdW-DF2": [-1.43, 0.0, 5.0, 5.0, 4.9], "r²SCAN+rVV10": [-1.62, 0.0, 5.0, 5.0, 4.9], "optB88-vdW": [-1.54, 0.0, 5.0, 5.0, 4.9], "RPBE": [-0.29, 0.0, 2.4, 2.1, 1.9]}, {"step": "(CH3)2NNH2* → CH3N(CH3)NH* + H*", "times": "15/2", "rev-vdW-DF2": [-0.84, 0.62, 7.7, 8.6, 9.2], "r²SCAN+rVV10": [-1.16, 0.58, 8.0, 8.8, 9.4], "optB88-vdW": [-1.01, 0.65, 7.3, 8.2, 8.9], "RPBE": [-1.01, 0.66, 7.2, 8.2, 8.9], "bonds_at_the_saddle": "N–H 1.39 Å", "log10_prefactor": 14.0}, {"step": "CH3N(CH3)NH* → N(CH3)2* + NH*", "times": "15/2", "rev-vdW-DF2": [-1.0, 0.79, 6.0, 7.4, 8.3], "r²SCAN+rVV10": [-1.3, 0.76, 6.3, 7.6, 8.5], "optB88-vdW": [-1.19, 0.7, 6.9, 8.1, 9.0], "RPBE": [-1.46, 0.74, 6.5, 7.8, 8.7], "bonds_at_the_saddle": "N–N 1.93 Å", "log10_prefactor": 14.3}, {"step": "HfH(cyclo[CCHCHCHCH])Cl* + NH* → HfH(cyclo[CCHCHCHCH])(NH)Cl*", "times": "3", "rev-vdW-DF2": [-1.32, 0.31, 9.8, 10.4, 10.8], "r²SCAN+rVV10": [-1.31, 0.41, 8.8, 9.5, 10.1], "optB88-vdW": [-1.32, 0.34, 9.5, 10.1, 10.5], "RPBE": [-0.8, 0.58, 7.0, 8.0, 8.8], "bonds_at_the_saddle": "Hf–N 3.32 Å", "log10_prefactor": 13.1}, {"step": "HfH(cyclo[CCHCHCHCH])(NH)Cl* → HfH(NH)Cl* + cyclo[CCHCHCHCH]*", "times": "3", "rev-vdW-DF2": [1.03, 1.08, 1.4, 3.4, 4.8], "r²SCAN+rVV10": [0.98, 1.11, 1.0, 3.1, 4.5], "optB88-vdW": [1.01, 1.07, 1.5, 3.5, 4.9], "RPBE": [0.93, 1.15, 0.6, 2.7, 4.2], "bonds_at_the_saddle": "Hf–C 3.21 Å", "log10_prefactor": 12.8}, {"step": "HfH(NH)Cl* → Hf(NH)Cl* + H*", "times": "3", "rev-vdW-DF2": [0.48, 0.92, 4.0, 5.7, 6.8], "r²SCAN+rVV10": [0.4, 0.91, 4.1, 5.7, 6.9], "optB88-vdW": [0.41, 0.88, 4.4, 6.0, 7.1], "RPBE": [0.37, 0.9, 4.2, 5.8, 6.9], "bonds_at_the_saddle": "Hf–H 3.36 Å", "log10_prefactor": 13.7}, {"step": "N(CH3)2* → CH3NCH2* + H*", "times": "15/2", "rev-vdW-DF2": [0.17, 0.8, 4.2, 5.6, 6.5], "r²SCAN+rVV10": [-0.11, 0.85, 3.7, 5.1, 6.1], "optB88-vdW": [0.03, 0.78, 4.5, 5.8, 6.7], "RPBE": [0.11, 0.99, 2.2, 3.9, 5.1], "bonds_at_the_saddle": "C–H 2.09 Å", "log10_prefactor": 12.6}, {"step": "CH3NCH2* → CH3NCH2(g)", "times": "15/2", "rev-vdW-DF2": [1.97, 1.97, -3.6, 0.0, 2.5], "r²SCAN+rVV10": [2.43, 2.43, -8.5, -4.1, -1.0], "optB88-vdW": [2.15, 2.15, -5.5, -1.6, 1.1], "RPBE": [1.34, 1.34, 3.1, 5.5, 7.2], "log10_prefactor": 17.3}, {"step": "Hf(NH)Cl* → Hf(NH)* + Cl*", "times": "3", "rev-vdW-DF2": [0.85, 0.99, 2.4, 4.2, 5.5], "r²SCAN+rVV10": [0.88, 1.06, 1.6, 3.5, 4.9], "optB88-vdW": [0.81, 0.96, 2.7, 4.4, 5.7], "RPBE": [0.72, 0.99, 2.3, 4.1, 5.4], "bonds_at_the_saddle": "Hf–Cl 3.92 Å", "log10_prefactor": 12.9}, {"step": "Hf(NH)* → HfN* + H*", "times": "3", "rev-vdW-DF2": [0.05, 0.93, 3.5, 5.0, 6.1], "r²SCAN+rVV10": [-0.17, 0.88, 4.0, 5.4, 6.4], "optB88-vdW": [-0.09, 0.95, 3.2, 4.8, 5.9], "RPBE": [-0.1, 0.94, 3.4, 4.9, 6.0], "bonds_at_the_saddle": "N–H 1.45 Å", "log10_prefactor": 13.2}, {"step": "HfN* → HfN(s), as at a kink, with no saddle by assumption", "times": "3", "reaction_energy_eV": {"rev-vdW-DF2": -3.27, "r²SCAN+rVV10": -3.31, "optB88-vdW": -3.12, "RPBE": -2.89}}, {"step": "2 NH* → NH2* + N*", "times": "1/2", "rev-vdW-DF2": [0.31, 0.72, 5.0, 6.1, 6.9], "r²SCAN+rVV10": [0.36, 0.76, 4.6, 5.8, 6.7], "optB88-vdW": [0.39, 0.82, 3.9, 5.3, 6.2], "RPBE": [0.72, 1.11, 0.9, 2.7, 4.0], "bonds_at_the_saddle": "N–H 1.33 Å, N–H 1.31 Å", "log10_prefactor": 12.5}, {"step": "NH2* + NH* → NH3* + N*", "times": "1/2", "rev-vdW-DF2": [1.4, 1.4, -1.7, 1.1, 3.0], "r²SCAN+rVV10": [1.51, 1.51, -2.9, 0.1, 2.2], "optB88-vdW": [1.45, 1.45, -2.3, 0.6, 2.6], "RPBE": [1.52, 1.52, -2.9, 0.0, 2.1], "bonds_at_the_saddle": "N–H 1.44 Å, N–H 1.26 Å", "log10_prefactor": 13.4}, {"step": "3 HfN(s) + N* → Hf3N4(s)", "reaction_energy_eV": {"rev-vdW-DF2": -1.29, "r²SCAN+rVV10": -1.35, "optB88-vdW": -1.24, "RPBE": -0.97}}, {"step": "NH3* → NH3(g)", "times": "1/2", "rev-vdW-DF2": [1.07, 1.07, 4.5, 6.3, 7.5], "r²SCAN+rVV10": [1.17, 1.17, 3.4, 5.4, 6.7], "optB88-vdW": [1.11, 1.11, 4.1, 5.9, 7.2], "RPBE": [0.59, 0.59, 9.6, 10.5, 11.1], "log10_prefactor": 15.7}, {"step": "2 NH* → NHNH*", "times": "3/2", "rev-vdW-DF2": [0.41, 1.51, -4.1, -1.3, 0.7], "r²SCAN+rVV10": [0.78, 1.85, -7.8, -4.4, -1.9], "optB88-vdW": [0.64, 1.66, -5.7, -2.7, -0.5], "RPBE": [0.83, 2.04, -9.8, -6.0, -3.3], "bonds_at_the_saddle": "N–N 1.93 Å", "log10_prefactor": 11.9}, {"step": "NHNH* → NHN* + H*", "times": "3/2", "rev-vdW-DF2": [0.34, 1.3, 0.6, 2.8, 4.3], "r²SCAN+rVV10": [0.17, 1.33, 0.3, 2.5, 4.1], "optB88-vdW": [0.23, 1.3, 0.7, 2.8, 4.4], "RPBE": [0.28, 1.33, 0.4, 2.6, 4.1], "bonds_at_the_saddle": "N–H 1.61 Å", "log10_prefactor": 14.2}, {"step": "NHN* → N2* + H*", "times": "3/2", "rev-vdW-DF2": [-0.25, 0.89, 5.3, 6.6, 7.6], "r²SCAN+rVV10": [-0.19, 0.91, 5.1, 6.5, 7.5], "optB88-vdW": [-0.29, 0.9, 5.2, 6.6, 7.5], "RPBE": [-0.56, 0.93, 4.9, 6.3, 7.3], "bonds_at_the_saddle": "N–H 1.42 Å", "log10_prefactor": 14.5}, {"step": "CHCC* + H* → CH2CC*", "times": "6", "rev-vdW-DF2": [-0.4, 0.9, 3.8, 5.4, 6.6], "r²SCAN+rVV10": [-0.14, 1.13, 1.3, 3.4, 4.9], "optB88-vdW": [-0.28, 0.97, 3.0, 4.8, 6.1], "RPBE": [-0.44, 1.0, 2.6, 4.5, 5.8], "bonds_at_the_saddle": "C–H 1.76 Å", "log10_prefactor": 13.3}, {"step": "CH2CC* + H* → CH3CC*", "times": "6", "rev-vdW-DF2": [0.08, 1.14, 0.4, 2.6, 4.1], "r²SCAN+rVV10": [0.36, 1.37, -2.1, 0.5, 2.3], "optB88-vdW": [0.2, 1.26, -0.9, 1.5, 3.2], "RPBE": [0.03, 1.29, -1.1, 1.3, 3.0], "bonds_at_the_saddle": "C–H 1.54 Å", "log10_prefactor": 12.6}, {"step": "CH3CC* + H* → CH3CCH*", "times": "6", "rev-vdW-DF2": [-0.03, 0.87, 4.0, 5.6, 6.7], "r²SCAN+rVV10": [0.07, 1.03, 2.4, 4.3, 5.6], "optB88-vdW": [0.03, 0.98, 2.9, 4.7, 6.0], "RPBE": [-0.06, 1.02, 2.5, 4.4, 5.7], "bonds_at_the_saddle": "C–H 1.63 Å", "log10_prefactor": 13.3}, {"step": "CH3CCH* → CH3CCH(g)", "times": "6", "rev-vdW-DF2": [1.65, 1.65, -0.6, 2.4, 4.5], "r²SCAN+rVV10": [2.1, 2.1, -5.3, -1.5, 1.2], "optB88-vdW": [1.84, 1.84, -2.5, 0.8, 3.1], "RPBE": [1.19, 1.19, 4.4, 6.5, 7.9], "log10_prefactor": 17.0}, {"step": "N2* → N2(g)", "times": "3/2", "rev-vdW-DF2": [0.69, 0.69, 8.0, 9.2, 9.9], "r²SCAN+rVV10": [0.78, 0.78, 7.1, 8.4, 9.3], "optB88-vdW": [0.75, 0.75, 7.4, 8.7, 9.5], "RPBE": [0.34, 0.34, 11.7, 12.2, 12.5], "log10_prefactor": 15.2}, {"step": "Cl* + H* → HCl(g)", "times": "6", "note": "No minimum was found for HCl*, whose pieces stand for it.", "rev-vdW-DF2": [2.85, 2.85, -15.3, -10.0, -6.4], "r²SCAN+rVV10": [3.38, 3.38, -20.9, -14.7, -10.3], "optB88-vdW": [3.08, 3.08, -17.7, -12.1, -8.1], "RPBE": [2.63, 2.63, -12.9, -8.1, -4.7], "log10_prefactor": 15.0}]}]}, "competing_reactions": {"fastest_steps_of_each_reactant_and_ligand": {"HfCp2Cl2*": [{"step": "HfCp2Cl2* → HfCpCl2* + (Cp)*", "note": "Its top is the highest of several saddles.", "rev-vdW-DF2": [-1.51, 0.0, 11.9, 11.9, 11.9], "r²SCAN+rVV10": [-1.63, 0.02, 11.7, 11.7, 11.8], "optB88-vdW": [-1.53, 0.02, 11.6, 11.7, 11.7], "RPBE": [-0.56, 1.12, -0.1, 2.0, 3.5], "bonds_at_the_saddle": "Hf–C 2.54 Å", "log10_prefactor": 11.9}, {"step": "HfCp2Cl2* → Hf(cyclo[CCHCHCHCH])CpCl2* + H*", "values": "as above"}, {"step": "HfCp2Cl2* → HfCp2Cl* + Cl*", "rev-vdW-DF2": [-1.07, 0.63, 6.1, 7.2, 7.9], "r²SCAN+rVV10": [-1.3, 0.57, 6.7, 7.7, 8.3], "optB88-vdW": [-1.09, 0.61, 6.2, 7.3, 8.0], "RPBE": [-0.01, 0.79, 4.3, 5.7, 6.7], "bonds_at_the_saddle": "Hf–Cl 4.89 Å", "log10_prefactor": 12.7}, {"step": "HfCp2Cl2* → HfCp2Cl2(g)", "rev-vdW-DF2": [1.76, 1.76, -0.9, 2.2, 4.4], "r²SCAN+rVV10": [2.26, 2.26, -6.3, -2.2, 0.6], "optB88-vdW": [2.0, 2.0, -3.5, 0.1, 2.6], "RPBE": [0.6, 0.6, 11.3, 12.3, 13.0], "log10_prefactor": 17.7}], "(CH3)2NNH2*": [{"step": "(CH3)2NNH2* → N(CH3)2* + NH2*", "rev-vdW-DF2": [-2.49, 0.25, 11.4, 11.8, 12.1], "r²SCAN+rVV10": [-2.87, 0.29, 11.1, 11.5, 11.8], "optB88-vdW": [-2.67, 0.2, 11.9, 12.2, 12.4], "RPBE": [-2.81, 0.24, 11.5, 11.9, 12.1], "bonds_at_the_saddle": "N–N 1.72 Å", "log10_prefactor": 14.0}, {"step": "(CH3)2NNH2* → CH3N(CH3)NH* + H*", "values": "as above"}, {"step": "(CH3)2NNH2* → (CH3)2NNH2(g)", "rev-vdW-DF2": [1.43, 1.43, 3.5, 6.0, 7.7], "r²SCAN+rVV10": [1.62, 1.62, 1.4, 4.2, 6.2], "optB88-vdW": [1.54, 1.54, 2.3, 5.0, 6.8], "RPBE": [0.29, 0.29, 13.0, 13.1, 13.1], "log10_prefactor": 18.5}], "(Cp)*": [{"step": "(Cp)* → cyclo[CCHCHCHCH]* + H*", "values": "as above"}]}, "the_precursor_alone": {"about": "One dose and purge of the precursor on the clean face at 400 °C, in rev-vdW-DF2's simulation.", "gases_given_off_less_taken_up_per_nm2": {"HfCp2Cl2(g)": -1.1, "H2(g)": 0.85, "C2H2(g)": 0.2, "CpH(g)": 0.019}, "left_on_each_nm2": {"cyclo[CCHCHCHCH]*": 1.0, "HfH(cyclo[CCHCHCHCH])Cl*": 0.73, "Cl*": 0.43, "HfCl4*": 0.23, "CHCC*": 0.2, "Hf(cyclo[CCHCHCHCH])Cl*": 0.12}, "one_of_its_routes": "HfCp2Cl2(g) → 2/3 HfH(cyclo[CCHCHCHCH])Cl* + 1/3 HfCl4* + 4/3 cyclo[CCHCHCHCH]* + 2/3 H2(g)", "steps": [{"step": "HfCp2Cl2(g) → HfCp2Cl2*", "values": "as above"}, {"step": "HfCp2Cl2* → Hf(cyclo[CCHCHCHCH])CpCl2* + H*", "values": "as above"}, {"step": "Hf(cyclo[CCHCHCHCH])CpCl2* → HfCpCl2* + cyclo[CCHCHCHCH]*", "values": "as above"}, {"step": "HfCpCl2* → HfCpCl* + Cl*", "times": "2/3", "values": "as above"}, {"step": "HfCpCl2* → HfCl2* + (Cp)*", "times": "1/3", "note": "Its top is the highest of several saddles.", "rev-vdW-DF2": [0.35, 1.34, -1.3, 1.2, 2.9], "r²SCAN+rVV10": [0.29, 1.34, -1.3, 1.2, 2.9], "optB88-vdW": [0.25, 1.24, -0.2, 2.1, 3.6], "RPBE": [0.53, 1.44, -2.4, 0.3, 2.1], "bonds_at_the_saddle": "Hf–C 2.89 Å", "log10_prefactor": 13.0}, {"step": "HfCl2* + Cl* → HfCl3*", "times": "1/3", "rev-vdW-DF2": [0.12, 0.5, 6.8, 7.8, 8.4], "r²SCAN+rVV10": [0.12, 0.57, 6.0, 7.1, 7.9], "optB88-vdW": [0.18, 0.51, 6.7, 7.7, 8.3], "RPBE": [0.29, 0.67, 5.0, 6.3, 7.1], "bonds_at_the_saddle": "Hf–Cl 3.42 Å", "log10_prefactor": 12.1}, {"step": "HfCl3* + Cl* → HfCl4*", "times": "1/3", "rev-vdW-DF2": [-0.82, 0.4, 7.9, 8.7, 9.2], "r²SCAN+rVV10": [-0.66, 0.51, 6.7, 7.7, 8.3], "optB88-vdW": [-0.76, 0.42, 7.7, 8.5, 9.0], "RPBE": [-0.53, 0.63, 5.5, 6.6, 7.4], "bonds_at_the_saddle": "Hf–Cl 3.70 Å", "log10_prefactor": 12.2}, {"step": "HfCpCl* + cyclo[CCHCHCHCH]* → Hf(cyclo[CCHCHCHCH])CpCl*", "times": "2/3", "values": "as above"}, {"step": "Hf(cyclo[CCHCHCHCH])CpCl* + H* → HfH(cyclo[CCHCHCHCH])CpCl*", "times": "2/3", "values": "as above"}, {"step": "HfH(cyclo[CCHCHCHCH])CpCl* → HfH(cyclo[CCHCHCHCH])Cl* + (Cp)*", "times": "2/3", "values": "as above"}, {"step": "(Cp)* → cyclo[CCHCHCHCH]* + H*", "values": "as above"}, {"step": "2 H* → H2*", "times": "2/3", "values": "as above"}, {"step": "H2* → H2(g)", "times": "2/3", "values": "as above"}]}, "by_thermodynamics": {"about": "Each reactant's most favourable overall reaction by itself or with the film, whatever its rate, among the calculated solids and this network's gases, by rev-vdW-DF2's free energy at 300 °C.", "HfCp2Cl2": {"reaction": "HfCp2Cl2(g) → 1/2 HfC(s) + 7 C(s) + 1/2 HfCl4(g) + 5/2 CH4(g)", "electronic energy, and free energy at 200, 300 and 400 °C with each gas at 1 bar, in eV": {"rev-vdW-DF2": [-3.13, -4.41, -4.64, -4.85], "r²SCAN+rVV10": [-3.16, -4.44, -4.67, -4.88], "optB88-vdW": [-3.21, -4.48, -4.71, -4.93], "RPBE": [-2.53, -3.81, -4.04, -4.25]}, "agreement": "The functionals agree on the sign at 300 °C, where they differ by up to 0.67 eV, or 15% of its mean size."}, "(CH3)2NNH2": {"reaction": "6 HfN(s) + (CH3)2NNH2(g) → 2 Hf3N4(s) + 2 CH4(g)", "electronic energy, and free energy at 200, 300 and 400 °C with each gas at 1 bar, in eV": {"rev-vdW-DF2": [-3.54, -4.15, -4.24, -4.33], "r²SCAN+rVV10": [-4.45, -5.06, -5.15, -5.24], "optB88-vdW": [-3.92, -4.53, -4.62, -4.71], "RPBE": [-3.03, -3.64, -3.73, -3.82]}, "agreement": "The functionals agree on the sign at 300 °C, where they differ by up to 1.42 eV, or 32% of its mean size."}}, "decomposition_in_the_gas": {"method": "Single points in Gaussian bases in our DFT code, on PBE0-D3(BJ) structures, for the single steps that a search with the learned potential OrbMol-v2 found likeliest. Saddles have transition-state theory's rates, and bonds that break without one a ceiling, from rejoining at every collision. The rates are for 10 Pa of the vapour in 100 Pa of N2, and are forward ones alone, so less is lost where the products rejoin. Surfaces, chains and routes of several steps aren't counted, and can be far faster. Against 5 measured rates of silanes' and aluminium alkyls' eliminations at high pressure, the rates were off by a mean factor of 18.1 in ωB97M-V, 19.8 in PBE0-D3(BJ) and 86.0 in r²SCAN-D4. As free-energy barriers, in ωB97M-V, 8 differences between them of over 0.2 eV (0.68 on average) were 29% off, and 100% had the right sign. So ωB97M-V missed our pass mark (tenfold, with differences under 50% off and 85% right in sign). No transition metal's rate was checked, nor the slowing at low pressure. These rates aren't in the simulation.", "HfCp2Cl2": {"fastest_at_400_°C": "HfCp2Cl2 → HfCpCl2 + Cp", "log10 of a ceiling on the calculated channels' forward rate per second at 200, 300 and 400 °C": {"ωB97M-V": [-21.7, -14.3, -9.2], "PBE0-D3(BJ)": [-20.1, -13.1, -8.1], "r²SCAN-D4": [-18.5, -11.7, -6.9], "ωB97M(2)": [-23.4, -15.8, -10.4]}}, "(CH3)2NNH2": {"fastest_at_400_°C": "(CH3)2NNH2 → N(CH3)2 + NH2", "log10 of a ceiling on the calculated channels' forward rate per second at 200, 300 and 400 °C": {"ωB97M-V": [-9.6, -4.9, -1.7], "PBE0-D3(BJ)": [-8.5, -4.0, -1.1], "r²SCAN-D4": [-6.3, -2.5, 0.1], "ωB97M(2)": [-10.2, -5.3, -2.0], "CCSD(T)": [-9.4, -4.7, -1.6]}}}}, "simulated_growth": {"about": "Simulated every 25 °C. Growth is the metal's atoms a nm² in the last cycle, and counts from 0.15. It's unlimited, as in chemical vapour deposition, if it's over 30 or if a dose of the precursor by itself still deposits over a quarter as much after 200 to 1,900 s of it, on the shared steps, which lack any traps or routes that this cycle's add. That deposit may then still be changing, by tenfold or more. What one reactant deposits otherwise is named at about that share, and etching is a net loss of the metal. Such rates assume an endless supply of gas. Self-limited growth needn't be saturated, since the cycle may clear the residues that stop a reactant by itself. A window is where growth is self-limited, the metal's share of the deposit is within 9 at.% of the film's, the precursor doesn't go on depositing with its residues, and no foreign solid is named. One is named only if it's favoured at the end of every dose (in unlimited growth, of the precursor's), among the elements and the incomplete set of compounds, nearly all binary, that were calculated. The face also has to hold over one atom a nm² of each of its foreign elements, even if only in whole ligands, so a solid may be favoured within a window too. Of several, the one that gains most for each of its atoms is named, though another may be more stable. Here a deposit with over 7 N for 6 Hf is off the film's composition too, since Hf3N4 would otherwise count as HfN. Wherever growth passed those tests as self-limited, up to five cycles were also run with the precursor's dose 100 times as long, and likewise with that of any co-reactant with Al or Zn. The precursor's part of a deposit is its metal, and that co-reactant's is all the rest. Unless that part was then under 4.5 atoms a nm², or under 7.5 times the usual growth, whole runs followed with the dose 10 and 100 times as long, and one that swings gives its mean. A rise from one length to the next is steep if each usual dose's length adds over 0.15 atoms a nm², and over a quarter of the usual growth. Growth doesn't count as self-limited where that part passes 45 atoms a nm² (80 for the precursor on a metal, with a co-reactant of Si or B, or with one of Al or Zn where the precursor alone deposits under 0.15) with or after a steep rise, even if it then levels off. Where the hundredfold dose gave under 45, but over 13.5 and over 22.5 times the usual growth, a dose 1,000 times as long was run too, which counts only if its own rise is steep. All those runs start from the clean face, which a longer dose can poison sooner, so a rise can be missed. The amounts are given up to 400 °C, and not for the further runs. All four functionals put every checked deposition from a halide, a carbonyl or RuO4 too far uphill, by about half of its enthalpy's mean size, so a lack of growth, or etching, may be false even where they agree.", "doubt": "On a nitride the model has only some of the states through which a real cycle may run, and the metal has to lose its halogens and organic ligands before it joins the film. That can decide the outcome, so a lack of growth may be false. In rev-vdW-DF2 a deposit of another composition grows at 450 to 650 °C, which doesn't count as the film. At 450 °C the solids gain 1.3 N for each Hf. Any metal from the precursor by itself grows at this compound face's rates, though it would soon cover the face, so such growth may be false. The precursor's carbon has no sink in the model's main runs, so any that stays shuts the face, and limits the growth by assumption. A lack of deposition by the precursor alone, or a window's upper end, is therefore no sign that it's stable. In the other limit, if its carbon can also become graphite with no barrier, which may be too easy, the precursor alone first goes on depositing at 525 °C in rev-vdW-DF2. Only bare C atoms and chains become graphite, so any other fragments can jam the face, and delay that by over 100 K. Near or below the simulated amounts of NH2*, DFT's layers rebuild the face or react, so their saturation is unsure, and a real face may go on reacting.", "rev-vdW-DF2": {"outcomes": {"50 to 275 °C": "no growth of HfN", "300 to 425 °C": "no growth of HfN, with solid C favoured", "450 to 600 °C": "self-limited growth, off the film's composition, with solid C favoured", "625 to 650 °C": "self-limited growth, off the film's composition, with solid C favoured; the precursor by itself deposits more if its residues can form HfC"}, "°C": [100, 150, 200, 250, 300, 350, 400], "Hf in a cycle": [0, 0, 0, 0, 0, 0, 0.012], "N in a cycle": [0, 0.024, 0, 0, 0, 0, 0.016], "Hf from the precursor alone, with no sink for its carbon": [0, 0, 0, 0, 0, 0, 0], "Hf from the precursor alone, if its residues can form solids, and its carbon graphite, with no barrier": [0, 0, 0, 0, 0, 0, 0], "C left in broken ligands by its first dose": [7.3, 7.4, 7.3, 7.5, 8.2, 9.9, 10], "at_400_°C_where_the_cycles_give_no_growth": {"left_on_each_nm2": {"Hf(cyclo[CCHCHCHCH])(NH)Cl*": 2.3, "Cl*": 0.078}, "most_limiting_step": "Cl* + H* → HCl(g), in the dose and purge of (CH3)2NNH2. Its barrier on the bare face is 2.85 eV. Made ten times faster both ways, it raises the growth a few cycles later from 0.012 to 0.098, the most of 58 tried that pile up no residue. Over the last 20 of 200 more cycles the mean growth is 0.12 with that haste, and 0.012 without."}}, "r²SCAN+rVV10": {"outcomes": {"50 to 150 °C": "no growth of HfN", "175 °C": "no growth of HfN, with solid C favoured", "200 to 225 °C": "no growth of HfN", "250 to 475 °C": "no growth of HfN, with solid C favoured", "500 to 650 °C": "self-limited growth, off the film's composition, with solid C favoured"}, "°C": [100, 150, 200, 250, 300, 350, 400], "Hf in a cycle": [0, 0, 0, 0, 0, 0, 0], "N in a cycle": [0, 0, 0, 0, 0, 0, 0], "Hf from the precursor alone, with no sink for its carbon": [0, 0, 0, 0, 0, 0, 0], "Hf from the precursor alone, if its residues can form solids, and its carbon graphite, with no barrier": [0, 0, 0, 0, 0, 0, 0], "C left in broken ligands by its first dose": [7.4, 7.4, 7.4, 9.2, 11, 11, 11], "at_400_°C_where_the_cycles_give_no_growth": {"left_on_each_nm2": {"Hf(cyclo[CCHCHCHCH])(NH)Cl*": 1.9, "Cl*": 1.5, "NH*": 1.5, "NH2*": 0.11}, "most_limiting_step": "The face is still slowly filling with C, of which the doses remove less than they bring."}}, "optB88-vdW": {"outcomes": {"50 to 275 °C": "no growth of HfN", "300 to 425 °C": "no growth of HfN, with solid C favoured", "450 to 650 °C": "self-limited growth, off the film's composition, with solid C favoured"}, "°C": [100, 150, 200, 250, 300, 350, 400], "Hf in a cycle": [0, 0, 0, 0, 0, 0, 0.0077], "N in a cycle": [0, 0.006, 0, 0, 0, 0, 0.01], "Hf from the precursor alone, with no sink for its carbon": [0, 0, 0, 0, 0, 0, 0], "Hf from the precursor alone, if its residues can form solids, and its carbon graphite, with no barrier": [0, 0, 0, 0, 0, 0, 0], "C left in broken ligands by its first dose": [7.4, 7.3, 7.3, 7.9, 9.4, 10, 11], "at_400_°C_where_the_cycles_give_no_growth": {"left_on_each_nm2": {"Hf(cyclo[CCHCHCHCH])(NH)Cl*": 2.3, "Cl*": 0.34, "NH*": 0.091}, "most_limiting_step": "Cl* + H* → HCl(g), in the dose and purge of (CH3)2NNH2. Its barrier on the bare face is 3.08 eV. Made ten times faster both ways, it raises the growth a few cycles later from 0.0077 to 0.029, the most of 55 tried that pile up no residue. Over the last 20 of 200 more cycles the mean growth is 0.029 with that haste, and 0.0077 without."}}, "RPBE": {"outcomes": {"50 to 650 °C": "no growth of HfN"}, "°C": [100, 150, 200, 250, 300, 350, 400], "Hf in a cycle": [0, 0, 0, 0, 0, 0, 0], "N in a cycle": [0, 0, 0, 0, 0, 0, 0], "Hf from the precursor alone, with no sink for its carbon": [0, 0, 0, 0, 0, 0, 0], "Hf from the precursor alone, if its residues can form solids, and its carbon graphite, with no barrier": [0, 0, 0, 0, 0, 0, 0], "C left in broken ligands by its first dose": [0.93, 0.92, 0.92, 1.0, 1.6, 2.0, 1.8], "at_400_°C_where_the_cycles_give_no_growth": {"left_on_each_nm2": {"Cl*": 1.9, "NH*": 0.47}, "most_limiting_step": "The face is still slowly filling with Cl, of which the doses remove less than they bring."}}, "rev-vdW-DF2, if every adsorbate crowds every other": {"50 to 400 °C": "no growth of HfN", "425 to 475 °C": "self-limited growth, off the film's composition", "500 to 600 °C": "self-limited growth, off the film's composition, with solid C favoured", "625 to 650 °C": "self-limited growth, off the film's composition, with solid C favoured; the precursor by itself deposits more if its residues can form HfC"}, "rev-vdW-DF2, if a metal atom can join or leave the film with one halogen, as at a kink": {"50 to 275 °C": "no growth of HfN", "300 to 425 °C": "no growth of HfN, with solid C favoured", "450 to 600 °C": "self-limited growth, off the film's composition, with solid C favoured", "625 to 650 °C": "self-limited growth, off the film's composition, with solid C favoured; the precursor by itself deposits more if its residues can form HfC"}}, "one_simulated_cycle": {"about": "Cycle 87 of rev-vdW-DF2's simulation at 450 °C, on each nm². Only the largest amounts are given.", "doses": [{"dose": "HfCp2Cl2", "gases_given_off_less_taken_up": {"C2H2(g)": 0.46, "H2(g)": 0.3, "HfCp2Cl2(g)": -0.24, "HCN(g)": 0.23, "HfCl4(g)": 0.069}, "left_after_its_purge": {"Hf(cyclo[CCHCHCHCH])(NH)Cl*": 1.5, "CHCC*": 0.47, "Cl*": 0.45, "HfCl4*": 0.33, "HfH(cyclo[CCHCHCHCH])Cl*": 0.076, "Hf(cyclo[CCHCHCHCH])Cl*": 0.072}, "change_in_solids": {}}, {"dose": "(CH3)2NNH2", "gases_given_off_less_taken_up": {"(CH3)2NNH2(g)": -310000, "CH3NCH2(g)": 310000, "NH3(g)": 240000, "H2(g)": 110000, "N2(g)": 36000, "HCN(g)": 2800, "CH2NH(g)": 2400}, "left_after_its_purge": {"Hf(cyclo[CCHCHCHCH])(NH)Cl*": 1.5, "Cl*": 0.61, "HfCl4*": 0.27, "CN*": 0.23, "cyclo[CCHCHCHCH]*": 0.053}, "change_in_solids": {"Hf3N4(s)": 0.057}}]}, "simulated_window_up_to_400_°C": {"rev-vdW-DF2": "none", "r²SCAN+rVV10": "none", "optB88-vdW": "none", "RPBE": "none", "agreement": "No functional has one.", "rev-vdW-DF2, if every adsorbate crowds every other": "none", "rev-vdW-DF2, if the steps whose tops weren't found have no barrier": "none", "rev-vdW-DF2, if a metal atom can join or leave the film with one halogen, as at a kink": "none"}}